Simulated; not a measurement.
{"formula": "Fe4CoGa", "space_group": "P4/mmm", "property": "electric field gradients and quadrupole couplings", "method": {"name": "r²SCAN", "program": "dft", "known_error": "In our tests on 74 crystals, none a known magnet or with a U, 83 quadrupole couplings lay typically 10% from the measured ones, but small ones can be far off, and in four salts with nearly degenerate d orbitals Fe's Mössbauer splittings were mostly 1.6 to 3 times too large."}, "notes": ["The gradients are for atoms at rest. Vzz is the tensor's principal value of largest size. A coupling is the size of eQVzz/h, for the isotope's tabulated quadrupole moment Q (Stone, IAEA, INDC(NDS)-0833, 2021). A site's number counts its element's sites in the structure's order.", "The gradients are those of the magnetic state, whose order, uneven filling of the orbitals or slight distortion can give a site a gradient or an asymmetry that the structure's symmetry forbids. Where it makes a site's atoms differ, the largest is given. An NQR line leaves out the hyperfine field of that order, which would split it.", "The remaining notes are on the crystal's structure and ground state.", "r²SCAN puts the magnetic metals Cr, Fe and Co too low in energy beside many of their compounds, so one that has been made can seem unstable, most of all where that element is among its competing phases.", "r²SCAN can give a metal moments that are too large, or that the real one lacks, and can choose the wrong order."], "caution": "Some of these results are doubtful; see the notes after them.", "structure": {"cell": {"a": 2.957, "c": 8.177}, "sites": [["Fe", "2g", 0, 0, 0.3301], ["Fe", "2h", 0.5, 0.5, 0.1653], ["Co", "1a", 0, 0, 0], ["Ga", "1d", 0.5, 0.5, 0.5]], "relaxed_in": "r²SCAN", "starting_structure": "a calculated one from the Alexandria database"}, "values": {"sites": {"Fe1": {"Vzz_1e21_V_per_m2": -0.7, "asymmetry": 0.0}, "Fe2": {"Vzz_1e21_V_per_m2": 1.1, "asymmetry": 0.0}, "Co": {"Vzz_1e21_V_per_m2": -1.85, "asymmetry": 0.0, "isotope": "59Co", "quadrupole_coupling_size_MHz": 18.8, "highest_NQR_line_MHz": 4.02}, "Ga": {"Vzz_1e21_V_per_m2": -1.89, "asymmetry": 0.0, "Vzz_axis": "along c (towards a neighbouring Fe)", "isotope": "69Ga", "quadrupole_coupling_size_MHz": 7.8, "highest_NQR_line_MHz": 3.9}}}, "ground_state": {"method": "r²SCAN", "program": "dft", "energy_above_hull_meV_per_atom": 80, "magnetic_order": "ferromagnetic"}, "notes_on_the_results": {"notes": ["By Löwdin's projections, Ga's p orbital along the axis of Vzz holds 1.03 electrons, and the two across it 0.88 each on average. These counts move charge from anions to cations, so they compare only between sites with like neighbours, and to about 0.03 electron. In our tests an imbalance of under 0.2 electron followed the gradient poorly.", "At Fe1, Fe2 and Co, a coarser mesh of k-points may change the gradient by up to a quarter, or by 0.04 × 10²¹ V/m² where it is small."]}, "run_times": {"this_property": ["r²SCAN single point with electric field gradients, 2 runs (6 atoms, spin-polarised): 36 s (2,560 k-points) and 59 s (5,488 k-points) on 16 vCPUs (AMD EPYC).", "r²SCAN single point (6 atoms, 1,152 k-points, spin-polarised): 67 s on 4 vCPUs (AMD EPYC).", "Together these used 30 vCPU-minutes."]}}